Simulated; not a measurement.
{"formula": "Cs2HfF6", "space_group": "P-3m1", "property": "the electronic and static permittivities, Born charges and optical vibrations at Γ", "method": {"name": "the dielectric response, starting from the crystal as relaxed in B3LYP", "program": "our DFT code", "run_in": "B3LYP", "as_run": ["Our DFT code calculated the response to a field and the vibrations at Γ by perturbation theory in B3LYP, for the relaxed crystal. The force constants come from a coarser k-mesh than usual, and are corrected by the change that r²SCAN shows between the two."], "by_quantity": ["birefringence: B3LYP, of the electrons alone, at long wavelengths; in size", "refractive index: B3LYP, of the electrons alone, at long wavelengths"], "in_general": "Perturbation theory gives the electronic permittivity and, except in most magnets, the Born charges. Where it can't take the ground state's functional, another stands in. Harmonic vibrations give the ions' part. Against measurements, r²SCAN's electronic permittivity was typically 5% off (HSE06's 2%), at worst 31% high or 66% low, and the top frequency 3%. Across 120 crystals, r²SCAN's static permittivity was typically 4% off below 20, and 21% above. Our DFT code gives the electrons' response and force constants. A repeat uses VASP. Our own scripts take slopes where runs give only forces or Berry phases, impose symmetry and sum rules, find the modes, and apply Gonze and Lee's formulas."}, "notes": ["Our DFT code calculated the response to a field and the vibrations at Γ by perturbation theory in B3LYP, for the relaxed crystal. The force constants come from a coarser k-mesh than usual, and are corrected by the change that r²SCAN shows between the two."], "values": {"electronic_permittivity": 2.1, "static_permittivity": 9.6, "refractive_index": 1.448, "birefringence": 0.02, "lowest_optical_vibration_at_Γ_in_cm⁻¹": 38, "highest_vibration_at_Γ_without_the_longitudinal_shift_in_cm⁻¹": 570, "highest_vibration_at_Γ_with_the_longitudinal_shift_in_cm⁻¹": 570}, "structure": {"cell": {"a": 6.524, "c": 5.168}, "sites": [["Cs", "2d", "1/3", "2/3", 0.3147], ["Hf", "1a", 0, 0, 0], ["F", "6i", 0.1487, 0.8513, 0.7837]], "relaxed_in": "B3LYP", "starting_structure": "a measured one from the Crystallography Open Database"}, "notes_on_the_results": {"notes": ["Electronic permittivity ε∞, with the ions held: 2.11 in the plane of a and b and 2.06 along c, with a mean of 2.10. Well below the gap and above the vibrations, the mean gives a refractive index of 1.448, and the birefringence is 0.020, with the lower index for a field along c.", "Born charges in e, as means over directions: Cs +1.32, Hf +4.31, F −1.16 (principal values −1.83, −0.89 and −0.77).", "Static permittivity, with the ions free and the cell held: 8.94 in the plane of a and b and 10.8 along c, with a mean of 9.57. Of the 7.47 that the ions add to the mean, 3.59 comes from the vibration at 60 cm⁻¹ (kinetic energy 52% Cs, 25% F and 24% Hf), 2.36 from that at 45 cm⁻¹ (52% Cs, 27% Hf and 21% F) and 0.60 from that at 200 cm⁻¹ (72% F and 28% Hf). The polar vibrations' mean frequency, weighted by what each adds and taken over inverse squares, is 59 cm⁻¹.", "Optical vibrations at Γ, without the longitudinal shift, in cm⁻¹: 38, 44, 45*, 54 (×2), 60* (×2), 61 (×2), 130* (×2), 142, 170*, 200* (×2), 232 (×2), 243, 453*, 458* (×2), 463 (×2), 570. Those marked * are infrared-active. The lowest one's kinetic energy is 100% F, and the highest one's 100% F. With the field that a long polar wave brings, the polar vibrations reach 518 cm⁻¹ at most, so the highest frequency is still the 570 of one that isn't polar."]}, "run_times": {"this_calculation": ["Our DFT code, B3LYP DFPT Γ-point phonons with their ground state (9 atoms, 48 k-points): 5.4 min on 16 vCPUs (AMD EPYC).", "Our DFT code, r²SCAN DFPT Γ-point phonons with their ground state, 2 runs (9 atoms): 28 s (60 k-points) and 33 s (48 k-points) on 16 vCPUs (AMD EPYC).", "Our DFT code, B3LYP single point (9 atoms, 18 k-points): 9 s on 16 vCPUs (AMD EPYC).", "Our DFT code, B3LYP DFPT permittivity and Born charges with their ground state (9 atoms, 18 k-points): 44 s on 16 vCPUs (AMD EPYC).", "Together these used 2.0 vCPU-hours."]}}